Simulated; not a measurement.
{"formula": "TbNiAl", "space_group": "P-62m", "property": "electric field gradients and quadrupole couplings", "method": {"name": "r²SCAN", "program": "our DFT code", "known_error": "In our tests on 74 crystals, 83 quadrupole couplings of various elements lay typically 10% from the measured ones, and within 25% four times in five, though small ones can be far off."}, "notes": ["The gradients are for atoms at rest. Vzz is the tensor's principal value of largest size. A coupling is the size of eQVzz/h, for the isotope's tabulated quadrupole moment Q (Stone, IAEA, INDC(NDS)-0833, 2021). A site's number counts its element's sites in the structure's order.", "In our tests on five metals of lanthanides with 4f in the core, each relaxed in both codes, our DFT code's and VASP's gradients at atoms other than the lanthanide and Pt differed by up to a quarter, and small ones and their asymmetries by more.", "Any hyperfine field from the 4f moments of Tb is left out.", "The remaining notes are on the crystal's structure and ground state.", "A real form can lie above another if it is made at high pressure or temperature. DFT can also misrank two forms, as r²SCAN puts rutile above anatase, and hcp Co above bcc.", "Tb is calculated as trivalent, with its 4f electrons held in the core, so their moment and levels are left out. Its PAW file is pslibrary's, regenerated with an added f projector that was set by agreement with VASP."], "caution": "Some of these results are doubtful; see the notes after them.", "structure": {"cell": {"a": 6.86, "c": 3.972}, "sites": [["Tb", "3f", 0.4173, 0, 0], ["Ni", "1a", 0, 0, 0], ["Ni", "2d", "1/3", "2/3", 0.5], ["Al", "3g", 0.7686, 0, 0.5]], "relaxed_in": "r²SCAN", "starting_structure": "a measured one from the Crystallography Open Database"}, "values": {"sites": {"Tb": {"Vzz_1e21_V_per_m2": null}, "Ni1": {"Vzz_1e21_V_per_m2": -2.02, "asymmetry": 0.0, "isotope": "61Ni", "quadrupole_coupling_size_MHz": 7.89, "highest_NQR_line_MHz": 3.95}, "Ni2": {"Vzz_1e21_V_per_m2": 6.72, "asymmetry": 0.0, "isotope": "61Ni", "quadrupole_coupling_size_MHz": 26.3, "highest_NQR_line_MHz": 13.2}, "Al": {"Vzz_1e21_V_per_m2": -0.99, "asymmetry": 0.49, "Vzz_axis": "along c", "isotope": "27Al", "quadrupole_coupling_size_MHz": 3.5, "highest_NQR_line_MHz": 1.01}}}, "ground_state": {"method": "r²SCAN", "program": "our DFT code", "energy_above_hull_meV_per_atom": 6, "magnetic_order_without_4f_moments": "none"}, "notes_on_the_results": {"notes": ["In 10²¹ V/m², Vzz comes out as +8.84 (asymmetry 0.67) at Tb. That isn't given as a value, since the 4f electrons are frozen as a round shell, which leaves out their own gradient.", "By Löwdin's projections, Al's p orbital along the axis of Vzz holds 0.88 electrons, and the two across it 0.79 each on average. These counts move charge from anions to cations, so they compare only between sites with like neighbours, and to about 0.03 electron. In our tests an imbalance of under 0.2 electron followed the gradient poorly.", "The gradient at Ni1 and Ni2 is less sure than the known error says. In our repeats of gradients over 0.3 × 10²¹ V/m² that passed our other checks, our DFT code's and VASP's sizes differed by over a quarter at 17 of 48 sites of Ni and 12 of 44 of Ir, against 4% of all others.", "At Ni1 and Ni2, a coarser mesh of k-points may change the gradient by up to a quarter, or by 0.04 × 10²¹ V/m² where it is small.", "The remaining notes are on the crystal's structure and ground state.", "The crystal lies 6 meV per atom above another structure of this formula, one built by analogy with a form of TbNiGa, in space group Pnma."]}, "run_times": {"this_property": ["Our DFT code, r²SCAN single point with electric field gradients (9 atoms, 3,024 k-points): 21 s on 16 vCPUs (AMD EPYC).", "Our DFT code, r²SCAN single point with electric field gradients (9 atoms, 1,600 k-points): 68 s on 4 vCPUs (AMD EPYC).", "Our DFT code, r²SCAN single point (9 atoms, 637 k-points): 41 s on 4 vCPUs (AMD EPYC).", "Together these used 13 vCPU-minutes."]}}